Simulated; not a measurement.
{"formula": "LaInGa", "space_group": "P3m1", "property": "optical response and colour of a metal", "method": {"name": "r²SCAN", "program": "dft", "known_error": "In our tests on 21 metals, its reflectance near 633 nm missed the measured one by 4 percentage points in the median, but by 19 to 28 in copper, TiN and AuAl₂, and in an earlier test by 38 in VN."}, "notes": ["The spectrum is that of independent particles, without local fields or spin–orbit coupling. The free electrons' damping isn't calculated, but taken as 0.1 eV. The transitions between bands are smeared by 0.1 eV, and their lifetimes, which would smooth peaks and dips, are left out.", "A reflectance is a flat surface's at normal incidence, and the colour is that of its mirror reflection in daylight. They and ε are means over polarisations. The film is free-standing and has that mean ε, and the sunlight is AM1.5G. The sphere is far smaller than the wavelength, and a value for a range is a mean over photon energy.", "r²SCAN misplaces the f levels of La, so the transitions from or to them are unreliable.", "The lowest plasmon is taken as the first energy at which ε₁ rises through zero with an ε₂ under 2, or under 5 if that zero is sharp. The strongest peak of energy loss can lie far higher. Over 8 eV ε₁ often grazes zero, so the plasmon can be many eV wide, and another zero could have counted. Its energy hasn't been tested against measurement."], "values": {"unscreened_plasma_energy_of_free_electrons_eV": 3.51, "least_unscreened_plasma_energy_over_polarisations_eV": 3.42, "polarisation_of_plasmon_and_onset": "none, as they are those of the mean ε", "lowest_plasmon_eV": 12.26, "interband_onset_eV": null, "reflectance_percent": {"450 nm": 47, "550 nm": 46, "633 nm": 45, "650 nm": 45}, "permittivity_at_633_nm": {"ε1": 5.5, "ε2": 15}, "interband_ε2": {"0.5 eV": 14, "0.75 eV": 18, "1 eV": 23, "1.25 eV": 29, "1.5 eV": 18, "2 eV": 15, "3 eV": 14, "5 eV": 9.3}, "colour_CIELAB": {"L*": 74, "a*": -1, "b*": -1, "C*": 1}, "sunlight_absorbed_by_an_opaque_piece_percent": 50, "daylight_through_a_10_nm_film_percent": 27, "width_of_hyperbolic_range_eV": 0.0, "absorption_of_a_small_sphere_in_water_um2_per_um3": {"400 to 700 nm": 14, "700 to 1350 nm": 6.0}, "mean_interband_ε2_from_800_to_2500_nm": 22}, "structure": {"cell": {"a": 4.539, "c": 4.531}, "sites": [["La", "1a", 0, 0, 0], ["In", "1b", "1/3", "2/3", 0.4775], ["Ga", "1c", "2/3", "1/3", 0.5699]], "relaxed_in": "r²SCAN", "starting_structure": "a calculated one from the Alexandria database"}, "ground_state": {"method": "r²SCAN", "program": "dft", "energy_above_hull_meV_per_atom": 39, "magnetic_order": "none"}, "notes_on_the_results": {"notes": ["The free electrons' plasma energy is 3.51 eV (3.5 across c and 3.4 along c). The mean ε₁ first rises through zero at 0.63 eV, but with an ε₂ of 21 that is too damped to count as a plasmon. The lowest zero that is sharp, or has little loss, is the plasmon at 12.26 eV.", "Up to 8 eV, the mean ε₂ of the transitions between bands has a local peak of 31 at 1.2 eV. It is already over 1 at 0.3 eV, the lowest energy that is looked at, so no onset is given. A clear window, in which it stays under 1 just above the plasmon, is looked for only where the plasmon lies under 5 eV.", "At 633 nm, depending on the polarisation, it reflects 46% across c and 42% along c, a contrast of 3 points by the unrounded values.", "The absorption of a small sphere of it in water has no strong, clear peak between 0.5 and 5 eV, but rises to 54 μm² per μm³ by 5 eV. The sphere's plasmon needs ε₁ near −3.5 and a small ε₂.", "From 2.84 eV to 3.79 eV, ε₁ is negative for one polarisation and positive for another, and that is the widest of several such stretches. But to count as hyperbolic it has to be larger in size than ε₂ in both, and no such range is 0.05 eV wide. Within that stretch it comes nearest at 3.31 eV, where ε is −2.3 + 13i across c and 2.4 + 13i along c."]}, "run_times": {"this_property": ["r²SCAN single point with independent-particle optics (3 atoms, 900 k-points, 450-point k-mesh for the optics, 54 bands, k·p interpolation between the k-points): 34 s on 4 vCPUs (AMD EPYC)."]}}